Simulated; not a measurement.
{"formula": "MgSnSi4O10", "space_group": "P4/ncc", "property": "Bader charges", "method": {"name": "r²SCAN, with Bader's analysis of the density", "program": "our DFT code", "known_error": "In our tests on over 100 crystals, our DFT code's and VASP's mean charges of an element differed by 0.01 e in the median, and by about 0.3 e at most, in perchlorates, where our DFT code's match a calculation with all the electrons."}, "notes": ["Sites are numbered by element in the order of the structure's list, and are given only where an element's atoms differ by 0.05 e or more.", "A Bader charge is not an oxidation state: in a salt it's usually smaller, and in an alloy it also counts how the atoms share the space.", "Our own script averages the atoms' charges, and gives any maximum of the density on a bond between two like atoms of a non-metal or metalloid to those atoms.", "The values leave out spin–orbit coupling.", "The remaining notes are on the crystal's structure and ground state.", "The gap in r²SCAN is typically 20 to 30% too narrow, by our tests."], "structure": {"origin_choice": 2, "cell": {"a": 7.45, "c": 14.754}, "sites": [["Mg", "4b", 0.75, 0.25, 0], ["Sn", "4c", 0.25, 0.25, 0.1219], ["Si", "16g", 0.0106, 0.6053, 0.1461], ["O", "8f", 0.5699, 0.4301, 0.25], ["O", "16g", 0.0095, 0.1813, 0.8702], ["O", "16g", 0.0359, 0.6593, 0.4247]], "relaxed_in": "r²SCAN", "starting_structure": "a calculated one from the Materials Project"}, "values": {"mean_charges_e": {"Mg": 1.78, "Sn": 1.47, "Si": 3.35, "O": -1.67}, "charges_of_unlike_sites_e": {"O1": -1.71, "O2": -1.71, "O3": -1.6}, "mean_basin_volumes_Å3": {"Mg": 5.3, "Sn": 22.7, "Si": 2.7, "O": 16.6}}, "ground_state": {"method": "r²SCAN", "program": "our DFT code", "energy_above_hull_meV_per_atom": 99, "magnetic_order": "none"}, "run_times": {"this_property": ["Our DFT code, r²SCAN single point with Bader charges (64 atoms, 75 k-points): 54 s on 16 vCPUs (Intel Xeon)."]}}